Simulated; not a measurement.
{"formula": "C11H14ClNO3S", "space_group": "P-1", "property": "relaxed structure and formation energy", "method": {"name": "r²SCAN+rVV10", "program": "dft", "known_error": "On molecular and organic crystals with hydrogen in our tests, none with a Hubbard U, it put 14 formation energies 0.1 eV per atom below their measured enthalpies, and made volumes 5% too small, on average. Its competing phases and elements may have used any of our builds. Put on one zero, their energies agreed within 0.13 meV per atom in nine of ten, but about one magnetic run in fifty ended in another state."}, "notes": ["The hull is built from a list of measured and predicted phases of these elements, in the same method. Most of those were relaxed by a learned potential and then loosely by DFT, which in a few left the potential's cell as it was.", "The formation energy leaves out zero-point energy, which matters with so much hydrogen, and in our tests those of compounds rich in N–H bonds lay 0.06 to 0.19 eV per atom below their measured enthalpies.", "The cohesive energy is relative to free atoms, and not to free molecules.", "An organic compound can lie far above the hull and still keep, since its bonds change only over high barriers.", "The groups are judged by their atoms' distances, and leave out bonds to metals.", "A label such as C1 counts that element's sites, in the structure's order.", "The formation energy is relative to graphite, H₂ molecules, O₂ molecules, N₂ molecules, orthorhombic S₈ and Cl₂ molecules.", "Our list of phases has no other structure of this formula, so none was compared.", "In a crystal of molecules, the gap in r²SCAN+rVV10 was typically 35 to 45% narrower than by G₀W₀ in our tests."], "structure": {"cell": {"a": 8.689, "b": 8.754, "c": 8.748, "alpha": 103.38, "beta": 105.6, "gamma": 93.52}, "sites": [["C", "2i", 0.0294, 0.2716, 0.1143], ["C", "2i", 0.039, 0.8388, 0.8232], ["C", "2i", 0.0427, 0.7195, 0.0448], ["C", "2i", 0.1796, 0.938, 0.9176], ["C", "2i", 0.1817, 0.8214, 0.1424], ["C", "2i", 0.2513, 0.9294, 0.077], ["C", "2i", 0.2742, 0.2823, 0.7611], ["C", "2i", 0.2751, 0.3788, 0.5117], ["C", "2i", 0.3421, 0.5712, 0.7866], ["C", "2i", 0.3556, 0.404, 0.6961], ["C", "2i", 0.4672, 0.6175, 0.2743], ["H", "2i", 0.0155, 0.1523, 0.3008], ["H", "2i", -0.008, 0.6339, 0.0954], ["H", "2i", 0.1378, 0.3514, 0.1872], ["H", "2i", 0.1452, 0.2907, 0.729], ["H", "2i", 0.1508, 0.404, 0.4934], ["H", "2i", 0.215, 0.5834, 0.7712], ["H", "2i", 0.2348, 0.0228, 0.8694], ["H", "2i", 0.2891, 0.1614, 0.7048], ["H", "2i", 0.2734, 0.2579, 0.4417], ["H", "2i", 0.3212, 0.3067, 0.8947], ["H", "2i", 0.3354, 0.46, 0.4619], ["H", "2i", 0.4042, 0.5964, 0.9175], ["H", "2i", 0.3925, 0.6586, 0.7364], ["H", "2i", 0.4679, 0.1519, 0.5671], ["O", "2i", 0.1552, 0.696, 0.3767], ["O", "2i", 0.288, 0.9724, 0.4549], ["O", "2i", 0.3552, 0.5224, 0.1793], ["N", "2i", 0.4397, 0.7601, 0.3669], ["S", "2i", 0.2577, 0.814, 0.3485], ["Cl", "2i", 0.4272, 0.055, 0.188]], "relaxed_in": "r²SCAN+rVV10", "before_relaxation": {"source": "a measured one from the Crystallography Open Database", "space_group": "P-1", "cell": {"a": 8.785, "b": 8.914, "c": 9.313, "alpha": 103.12, "beta": 107.14, "gamma": 94.2}, "sites": [["C", "2i", 0.0218, 0.2713, 0.1023], ["C", "2i", 0.0468, 0.8358, 0.842], ["C", "2i", 0.0485, 0.721, 0.0489], ["C", "2i", 0.1853, 0.9346, 0.9339], ["C", "2i", 0.1873, 0.822, 0.1448], ["C", "2i", 0.2567, 0.9285, 0.0857], ["C", "2i", 0.2691, 0.2747, 0.7465], ["C", "2i", 0.2713, 0.3744, 0.5181], ["C", "2i", 0.3412, 0.5578, 0.7825], ["C", "2i", 0.3516, 0.3971, 0.6922], ["C", "2i", 0.4718, 0.6231, 0.2753], ["H", "2i", 0.0012, 0.1583, 0.2595], ["H", "2i", 0.0026, 0.6476, 0.0868], ["H", "2i", 0.1153, 0.3386, 0.1659], ["H", "2i", 0.1573, 0.2856, 0.7265], ["H", "2i", 0.1602, 0.3878, 0.4982], ["H", "2i", 0.2301, 0.5713, 0.7627], ["H", "2i", 0.2316, 0.0059, 0.894], ["H", "2i", 0.278, 0.1726, 0.6911], ["H", "2i", 0.2779, 0.2713, 0.4632], ["H", "2i", 0.3198, 0.2888, 0.8561], ["H", "2i", 0.325, 0.4497, 0.4834], ["H", "2i", 0.3912, 0.5692, 0.8918], ["H", "2i", 0.3956, 0.635, 0.7504], ["H", "2i", 0.485, 0.162, 0.588], ["O", "2i", 0.1626, 0.6928, 0.3601], ["O", "2i", 0.2936, 0.9646, 0.4415], ["O", "2i", 0.3603, 0.5298, 0.1837], ["N", "2i", 0.4449, 0.7625, 0.36], ["S", "2i", 0.2646, 0.8119, 0.3397], ["Cl", "2i", 0.4317, 0.0555, 0.1966]]}}, "values": {"formation_energy_eV_per_atom": -0.262, "energy_above_hull_meV_per_atom": 226, "cohesive_energy_eV_per_atom": 4.62, "band_gap_eV": 3.96, "gap_is_direct": false, "least_direct_gap_eV": 4.05, "density_g_per_cm3": 1.48, "volume_Å3_per_atom": 9.97, "magnetic_order": "none", "covalent_groups_of_non_metals_per_formula_unit": {"C11H14ClNO3S": 1}, "dimensions_of_bonding": 0, "is_polar": false, "nearest_neighbours_Å": {"H–N": 1.02, "C–H": 1.08, "C–O": 1.21, "C–C": 1.39, "O–S": 1.43, "C–Cl": 1.73}, "neighbours": {"C1, C2, C3 and C4": "1 H at 1.08 Å and 2 C at 1.39 Å (C–C–C 120 to 121°)", "C5": "2 C at 1.39 and 1.40 Å (120° apart) and 1 S at 1.76 Å", "C6": "2 C at 1.39 and 1.40 Å (120° apart) and 1 Cl at 1.73 Å", "C7, C8 and C9": "3 H at 1.09 Å and 1 C at 1.52 to 1.54 Å", "C10": "4 C (2 at 1.52, 1 at 1.53 and 1 at 1.54 Å)", "C11": "1 O at 1.21 Å, 1 N at 1.39 Å and 1 C at 1.52 Å", "H1, H2, H3, H4, H5, H6, H7, H8, H9, H10, H11, H12 and H13": "1 C at 1.08 to 1.09 Å", "H14": "1 N at 1.02 Å, facing 1 O at 2.01 Å (N–H···O 175°)", "O1 and O2": "1 S at 1.43 to 1.44 Å", "O3": "1 C at 1.21 Å", "N": "1 H at 1.02 Å, 1 C at 1.39 Å and 1 S at 1.65 Å (C–N–S 123°)", "S": "2 O at 1.43 and 1.44 Å (119° apart), 1 N at 1.65 Å and 1 C at 1.76 Å", "Cl": "1 C at 1.73 Å"}, "lowest_mixture_of_other_formulas": [{"formula": "C", "share_of_atoms": 0.323}, {"formula": "H2O", "space_group": "R-3", "share_of_atoms": 0.29, "formation_energy_eV_per_atom": -1.067, "structure_is_from": "the Materials Project"}, {"formula": "NH4Cl", "space_group": "P-43m", "share_of_atoms": 0.194, "formation_energy_eV_per_atom": -0.706, "structure_is_from": "the Materials Project"}, {"formula": "CH4", "space_group": "I-43m", "share_of_atoms": 0.161, "formation_energy_eV_per_atom": -0.258, "structure_is_from": "the Materials Project"}, {"formula": "S", "share_of_atoms": 0.032}], "energy_above_that_mixture_meV_per_atom": 226}, "measured": ["Measured at an unlisted temperature: a = 8.785 Å, b = 8.914 Å, c = 9.313 Å, α = 103.12°, β = 107.14° and γ = 94.20° (Shakuntala et al., Acta Crystallographica E, 2011; COD 2230500). The relaxed volume is 7.9% smaller. In the measured cell, the relaxed fractional coordinates put every atom but H within 0.19 Å of its measured place, and every H within 0.39 Å. A measured place of H is often rough, above all where it was found with X-rays, which hardly see H and put it too near the atom that it is bonded to."], "notes_on_the_results": {"notes": ["DFT reaches this structure both by itself and after a learned potential has taken the relaxation's first steps. No distortion of lower symmetry was looked for, except any that an order of spins or orbitals brings, so the crystal may be unstable against one.", "Its volume ends 8% smaller and its cell's c ends 6% shorter than in the measured structure from which it began. The calculation leaves out thermal and zero-point expansion.", "The strongest bonds, judged by their lengths, form separate C₁₁H₁₄O₃NSCl groups, and the shortest contact between those is H–O at 2.01 Å. Between atoms other than H it is O–N at 3.03 Å.", "No moments survive from a start with parallel spins.", "The band gap is indirect, from the zone-boundary point k = (0, 0.5, −0.5) to the zone-boundary point k = (0.5, 0, 0). The least direct gap lies at the zone-boundary point k = (0.5, 0, 0). Here k is in the reciprocal axes of the conventional cell."]}, "run_times": {"relaxation_and_ground_state": ["The learned potential PET-MAD, first guess at the structure, which DFT may not use (62 atoms): 34 s on 4 vCPUs (AMD EPYC).", "r²SCAN+rVV10 single point, 2 runs (62 atoms, 18 k-points, spin-polarised): 17 s each on 16 vCPUs (Intel Xeon).", "r²SCAN+rVV10 relaxation, 5 runs (62 atoms): from 11 s (18 k-points, 2 steps) to 90 s (80 k-points, 2 steps) on 16 vCPUs, summing to 3.1 min.", "r²SCAN+rVV10 single point with band energies, 3 runs (62 atoms, 18 k-points): from 15 s (bands at 30 k-points) to 31 s (bands at 77 k-points) on 16 vCPUs (Intel Xeon), summing to 65 s.", "Together these used 78 vCPU-minutes."]}}